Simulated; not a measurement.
{"formula": "Ti2RhIrAs2", "space_group": "Pm", "property": "point defect", "of": {"defect": "P on As's site", "site": ["As", "1b", 0.6247, 0.5, 0.375]}, "method": {"name": "HSE06 supercell at one k-point, with the atoms held where r²SCAN left them after a search in PBEsol, and corrected for its size", "program": "VASP 6.6.1, with our DFT code for the band gap and the permittivities, and pydefect 0.10.1 for the correction"}, "notes": ["An electron that might trap itself beside it wasn't sought. Only the nearest neighbours are listed, so longer bonds may be left out.", "The remaining notes are on the crystal's structure and ground state.", "The gap in r²SCAN is typically 20 to 30% too narrow, by our tests."], "values": {"host_band_gap_eV": 1.73, "stable_charges": [0], "transition_levels": []}, "structure": {"cell": {"a": 7.2, "b": 4.158, "c": 13.784, "beta": 100.03}, "sites": [["Ti", "1a", 0, 0, 0], ["Ti", "1a", 0.2481, 0, 0.7498], ["Ti", "1a", 0.4985, 0, 0.5006], ["Ti", "1a", 0.7496, 0, 0.2486], ["Ti", "1b", 0.0017, 0.5, 0.5008], ["Ti", "1b", 0.2491, 0.5, 0.2484], ["Ti", "1b", 0.4999, 0.5, 0.0008], ["Ti", "1b", 0.7517, 0.5, 0.751], ["Rh", "1a", 0.187, 0, 0.5628], ["Rh", "1a", 0.6875, 0, 0.0615], ["Rh", "1a", 0.9373, 0, 0.8132], ["Rh", "1b", 0.1865, 0.5, 0.0616], ["Ir", "1a", 0.4375, 0, 0.3124], ["Ir", "1b", 0.4377, 0.5, 0.813], ["Ir", "1b", 0.688, 0.5, 0.5627], ["Ir", "1b", 0.9373, 0.5, 0.3127], ["As", "1a", 0.1251, 0, 0.3755], ["As", "1a", 0.3745, 0, 0.1239], ["As", "1a", 0.6256, 0, 0.8752], ["As", "1a", 0.8759, 0, 0.6259], ["As", "1b", 0.1239, 0.5, 0.875], ["As", "1b", 0.374, 0.5, 0.625], ["As", "1b", 0.6247, 0.5, 0.375], ["As", "1b", 0.8744, 0.5, 0.1241]], "relaxed_in": "r²SCAN", "starting_structure": "a calculated one from the Open Quantum Materials Database"}, "ground_state": {"method": "r²SCAN", "program": "our DFT code", "energy_above_hull_meV_per_atom": 0, "magnetic_order": "none"}, "notes_on_the_results": {"notes": ["Charges from +2 to −2 were calculated, in a supercell of 96 atoms whose images lie 11.0 Å apart. There, at one mean-value k-point, away from Γ, VASP relaxed 15 defect structures with PBEsol, and then, with r²SCAN, the best at each charge that the defect held. A relaxation stops, often at its first step in the second functional, once it is predicted to gain under 4 meV more in the first or 8 meV in the second, and that gain is counted. One that runs out of steps may have up to 50 meV left. The size correction (after Kumagai and Oba) uses a static permittivity of 24. Of three sites it is on the one that is lowest at a charge of 0, by 0.05 and 0.07 eV in PBEsol. Its other charges were started only there, and on another site its levels may differ. Of the eight sites that As has, only three were calculated.", "VASP then ran HSE06 on one of the defect's structures and on the perfect cell, with the atoms held. Those are the states that were stable in r²SCAN or might become so, and the hybrid hasn't tested any other charge. The valence-band top is the perfect cell's highest level, moved by r²SCAN's step from its k-point to the true top, and the gap of 1.7 eV is HSE06's by our DFT code. These values leave out spin–orbit coupling, which narrows the ground state's gap by 0.10 eV.", "The defect is neutral at every Fermi level, with no level found in the gap. No positive state was found to be stable in the gap. No negative state was found to be stable in the gap.", "Counting from the valence-band top, the study from r²SCAN's energies, in the same gap, has no level in the gap.", "At a charge of 0, it has 4 Ir at 2.49 Å and 6 Ti at 2.93 Å, where As had 4 Ir at 2.55 Å and 6 Ti at 2.95 Å."], "on_the_method": {"known_error": "This sort of defect wasn't checked systematically, but donors' levels deeper than 0.1 eV were 0.3 eV from measured ones on average, and anion vacancies' 0.5 eV."}}, "run_times": {"this_property": ["Our DFT code, r²SCAN single point (24 atoms, 30 k-points): 29 s on 4 vCPUs (AMD EPYC).", "Our DFT code, HSE06 single point with band energies (24 atoms, 40 k-points, bands at 4 k-points): 4.5 min on 32 vCPUs (AMD EPYC).", "Our DFT code, r²SCAN single point with band energies (24 atoms, 48 k-points, bands at 4 k-points): 16 s on 16 vCPUs (AMD EPYC).", "Our DFT code, r²SCAN DFPT Γ-point phonons, permittivity and Born charges with their ground state (24 atoms, 70 k-points, further k-points of its own for the field's response): 5.5 min on 16 vCPUs (AMD EPYC).", "pydefect, finite-size charge corrections, 11 runs: 2 to 4 s each on 4 vCPUs (Intel Xeon), summing to 33 s.", "Its runs, timed or not, include those on the perfect crystal, and the semilocal search for the defect's structures."]}}